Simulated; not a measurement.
{"formula": "ZrTi2Ta", "space_group": "P4/mmm", "property": "plasma frequency and Fermi velocity", "method": {"name": "r²SCAN", "program": "The DFT code and BoltzTraP2 26.3.1", "known_error": "In our tests on 28 metals, its plasma frequencies missed the measured ones by 13% in the median and were mostly too high, most of all in the magnets Fe and FeSn, at 1.7 and 2.6 times the measured."}, "notes": ["BoltzTraP2 interpolated the bands from 144 irreducible k-points. The sums over the Fermi surface are at 300 K, without spin–orbit coupling. The plasma frequency is Drude's, unscreened. All electrons are taken to have one mean free path λ, which isn't calculated. Correlations that make electrons heavier are left out.", "These are the figures of the magnetic order that is given, and can change much with that order.", "The remaining notes are on the crystal's structure and ground state.", "r²SCAN can give a metal moments that are too large, or that the real one lacks, and can choose the wrong order."], "structure": {"cell": {"a": 3.375, "c": 6.761}, "sites": [["Zr", "1a", 0, 0, 0], ["Ti", "2h", 0.5, 0.5, 0.277], ["Ta", "1b", 0, 0, 0.5]], "relaxed_in": "r²SCAN", "starting_structure": "a calculated one from the Alexandria database"}, "values": {"plasma_frequency_eV": 3.58, "rms_fermi_velocity_1e5_m_per_s": 3.23, "resistivity_times_mean_free_path_1e-16_ohm_m2": 13.4, "lowest_plasma_frequency_eV": 3.18, "highest_plasma_frequency_eV": 3.77, "resistivity_times_mean_free_path_along_best_axis_1e-16_ohm_m2": 11.9, "resistivity_times_mean_free_path_along_worst_axis_1e-16_ohm_m2": 18.2}, "ground_state": {"method": "r²SCAN", "program": "dft", "energy_above_hull_meV_per_atom": 57, "magnetic_order": "antiferromagnetic"}, "notes_on_the_results": {"notes": ["The plasma frequency is 3.77 eV in the ab plane and 3.18 along c, with a root mean square of 3.58. On their own k-mesh, these sums have 0.91 states per eV and atom at the Fermi level.", "The resistivity times λ is 11.9 × 10⁻¹⁶ Ω m² in the ab plane and 18.2 along c, with a harmonic mean of 13.4."]}, "run_times": {"this_property": ["r²SCAN single point with band energies, 3 runs (8 atoms, 576 k-points, spin-polarised): from 12 s (bands at 60 k-points) to 26 s (bands at 320 k-points) on 16 vCPUs (AMD EPYC), summing to 55 s.", "BoltzTraP2, band interpolation and Boltzmann transport, 2 runs (8 atoms): 4 s (24 bands, 144 irreducible k-points) and 5 s (20 bands, 60 irreducible k-points) on 4 vCPUs (AMD EPYC).", "Together these used 15 vCPU-minutes."]}}